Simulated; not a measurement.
{"formula": "Y3PtSi3", "space_group": "C2/m", "property": "electric field gradients and quadrupole couplings", "method": {"name": "r²SCAN", "program": "dft", "known_error": "These runs use's own PAW data, which differ from the ground state's."}, "notes": ["The gradients are for atoms at rest. Vzz is the tensor's principal value of largest size. A site's number counts its element's sites in the structure's order.", "Spin–orbit coupling is left out, which can move the gradients at and beside Pt. In our tests it moved some heavy elements' by next to nothing, and Bi's in Bi₂Se₃ by over half.", "We haven't compared a gradient at Pt with measurement, so the known error doesn't cover it."], "caution": "Some of these results are doubtful; see the notes after them.", "structure": {"cell": {"a": 10.434, "b": 4.269, "c": 13.742, "beta": 110.61}, "sites": [["Y", "4i", 0.0335, 0, 0.3775], ["Y", "4i", 0.1034, 0, 0.924], ["Y", "4i", 0.2464, 0, 0.2254], ["Pt", "4i", 0.2468, 0, 0.6079], ["Si", "4i", 0.3686, 0, 0.4602], ["Si", "4i", 0.3883, 0, 0.9253], ["Si", "4i", 0.4593, 0, 0.7707]], "relaxed_in": "r²SCAN", "starting_structure": "a calculated one from the Alexandria database"}, "values": {"sites": {"Y1": {"Vzz_1e21_V_per_m2": -2.11, "asymmetry": 0.22}, "Y2": {"Vzz_1e21_V_per_m2": 1.75, "asymmetry": 0.87}, "Y3": {"Vzz_1e21_V_per_m2": -1.96, "asymmetry": 0.85}, "Pt": {"Vzz_1e21_V_per_m2": 23.4, "asymmetry": 0.33, "Vzz_axis": "towards a neighbouring Si"}, "Si1": {"Vzz_1e21_V_per_m2": 3.57, "asymmetry": 0.43}, "Si2": {"Vzz_1e21_V_per_m2": -2.7, "asymmetry": 0.55}, "Si3": {"Vzz_1e21_V_per_m2": 2.65, "asymmetry": 0.6}}}, "ground_state": {"method": "r²SCAN", "program": "dft", "energy_above_hull_meV_per_atom": 9, "magnetic_order": "none"}, "notes_on_the_results": {"notes": ["By Löwdin's projections in the DFT code, Pt's d orbitals hold 8.96 electrons, and dxy + dx²−y² − (dxz + dyz)/2 − dz² is −0.05, with z along the axis of Vzz. These counts move charge from anions to cations, so they compare only between sites with like neighbours, and to about 0.03 electron. A positive imbalance makes Vzz more positive, but uneven p orbitals, which aren't counted, often outweigh it.", "The gradient at Pt is what is left of large parts that cancel.", "At Y1, Y2, Y3, Si1, Si2 and Si3, a coarser mesh of k-points may change the gradient by up to a quarter, or by 0.04 × 10²¹ V/m² where it is small.", "Where the asymmetry is near 1, Vzz's sign and axis say little."]}, "run_times": {"this_property": ["r²SCAN single point with electric field gradients (14 atoms, 735 k-points): 3.9 min on 4 vCPUs (Intel Xeon).", "r²SCAN single point with electric field gradients on a coarser k-mesh as a check (14 atoms, 400 k-points): 45 s on 4 vCPUs (Intel Xeon).", "r²SCAN single point (14 atoms, 400 k-points): 29 s on 16 vCPUs (AMD EPYC).", "Together these used 26 vCPU-minutes."]}}